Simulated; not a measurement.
{"formula": "IrPtP", "space_group": "P2_1/c", "property": "electric field gradients and quadrupole couplings", "method": {"name": "r²SCAN", "program": "dft", "known_error": "These runs use's own PAW data, which differ from the ground state's."}, "notes": ["The gradients are for atoms at rest. Vzz is the tensor's principal value of largest size. A coupling is the size of eQVzz/h, for the isotope's tabulated quadrupole moment Q (Stone, IAEA, INDC(NDS)-0833, 2021).", "Spin–orbit coupling is left out, which can move the gradients at and beside Ir and Pt. In our tests it moved some heavy elements' by next to nothing, and Bi's in Bi₂Se₃ by over half."], "caution": "Some of these results are doubtful; see the notes after them.", "values": {"sites": {"Ir": {"Vzz_1e21_V_per_m2": 9.23, "asymmetry": 0.91, "Vzz_axis": "at 23° to its shortest bond (to P)", "isotope": "191Ir", "quadrupole_coupling_size_MHz": 182, "highest_NQR_line_MHz": 103}, "Pt": {"Vzz_1e21_V_per_m2": null}, "P": {"Vzz_1e21_V_per_m2": -2.97, "asymmetry": 0.69}}}, "structure": {"cell": {"a": 5.989, "b": 5.684, "c": 5.419, "beta": 94.38}, "sites": [["Ir", "4e", 0.2249, 0.1564, 0.1979], ["Pt", "4e", 0.3656, 0.6912, 0.0223], ["P", "4e", 0.1392, 0.5305, 0.3138]], "relaxed_in": "r²SCAN", "starting_structure": "a calculated one from the Alexandria database"}, "ground_state": {"method": "r²SCAN", "program": "dft", "energy_above_hull_meV_per_atom": 55, "magnetic_order": "none"}, "notes_on_the_results": {"notes": ["In 10²¹ V/m², Vzz comes out as −10.1 (asymmetry 0.71) at Pt. That isn't given as a value, since it's what is left of large parts that cancel, on which our codes have disagreed.", "By Löwdin's projections in the DFT code, Ir's d orbitals hold 8.04 electrons, and dxy + dx²−y² − (dxz + dyz)/2 − dz² is −0.01, with z along the axis of Vzz. These counts move charge from anions to cations, so they compare only between sites with like neighbours, and to about 0.03 electron. A positive imbalance makes Vzz more positive, but uneven p orbitals, which aren't counted, often outweigh it.", "The gradient at Ir is less sure than the known error says.", "At P, a coarser mesh of k-points may change the gradient by up to a quarter, or by 0.04 × 10²¹ V/m² where it is small.", "Where the asymmetry is near 1, Vzz's sign and axis say little."]}, "run_times": {"this_property": ["r²SCAN single point with electric field gradients (12 atoms, 1,008 k-points): 98 s on 4 vCPUs (Intel Xeon).", "r²SCAN single point with electric field gradients on a coarser k-mesh as a check (12 atoms, 490 k-points): 35 s on 4 vCPUs (Intel Xeon).", "r²SCAN single point (12 atoms, 490 k-points): 17 s on 16 vCPUs (AMD EPYC).", "Together these used 13 vCPU-minutes."]}}